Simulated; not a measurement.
{"formula": "MgNi4Au", "space_group": "F-43m", "property": "optical response and colour of a metal", "method": {"name": "r²SCAN", "program": "dft", "known_error": "In our tests on 21 metals, its reflectance near 633 nm missed the measured one by 4 percentage points in the median, but by 19 to 28 in copper, TiN and AuAl₂, and in an earlier test by 38 in VN."}, "notes": ["The spectrum is that of independent particles, without local fields or spin–orbit coupling. The free electrons' damping isn't calculated, but taken as 0.1 eV. The transitions between bands are smeared by 0.1 eV, and their lifetimes, which would smooth peaks and dips, are left out.", "A reflectance is a flat surface's at normal incidence, and the colour is that of its mirror reflection in daylight. They and ε are means over polarisations. The film is free-standing and has that mean ε, and the sunlight is AM1.5G. The sphere is far smaller than the wavelength, and a value for a range is a mean over photon energy.", "These are the figures of the magnetic order that is given, and can change much with that order. The plasma energy and colour can be far off if the moments are false.", "The lowest plasmon is taken as the first energy at which ε₁ rises through zero with an ε₂ under 2, or under 5 if that zero is sharp."], "caution": "The crystal's structure or ground state is in some doubt; see the notes after the results.", "structure": {"cell": {"a": 6.725}, "sites": [["Mg", "4a", 0, 0, 0], ["Ni", "16e", 0.6249, 0.6249, 0.6249], ["Au", "4c", 0.25, 0.25, 0.25]], "relaxed_in": "r²SCAN", "starting_structure": "a calculated one from the Alexandria database"}, "values": {"unscreened_plasma_energy_of_free_electrons_eV": 4.5, "lowest_plasmon_eV": null, "interband_onset_eV": null, "reflectance_percent": {"450 nm": 56, "550 nm": 57, "633 nm": 62, "650 nm": 62}, "permittivity_at_633_nm": {"ε1": -7.8, "ε2": 19}, "interband_ε2": {"0.5 eV": 118, "0.75 eV": 63, "1 eV": 41, "1.25 eV": 28, "1.5 eV": 20, "2 eV": 18, "3 eV": 13, "5 eV": 3.9}, "plasmonic_quality_−ε1/ε2_at_633_nm": 0.42, "colour_CIELAB": {"L*": 81, "a*": 2, "b*": 3, "C*": 4}, "sunlight_absorbed_by_an_opaque_piece_percent": 34, "daylight_through_a_10_nm_film_percent": 26, "absorption_of_a_small_sphere_in_water_um2_per_um3": {"400 to 700 nm": 17, "700 to 1350 nm": 4.8}, "mean_interband_ε2_from_800_to_2500_nm": 48}, "ground_state": {"method": "r²SCAN", "program": "dft", "energy_above_hull_meV_per_atom": 124, "magnetic_order": "ferromagnetic"}, "notes_on_the_results": {"notes": ["The mean ε₁ first rises through zero at 8.06 eV, but with an ε₂ of 3.1 that is too damped to count as a plasmon. With such a loss a zero counts only if its width is under a fifth of its energy, and this one's width is 7.83 eV. The mean ε has no plasmon up to 24 eV.", "The mean ε₂ of the transitions between bands is already over 1 at 0.3 eV, the lowest energy that is looked at, so no onset is given.", "The absorption of a small sphere of it in water has no strong, clear peak between 0.5 and 5 eV, but rises to 127 μm² per μm³ by 5 eV. The sphere's plasmon needs ε₁ near −3.5 and a small ε₂.", "The remaining notes are on the crystal's structure and ground state.", "DFT often gives a metal weak moments that the real one lacks, so this one's may not be real."]}, "run_times": {"this_property": ["r²SCAN single point with independent-particle optics (6 atoms, 12×12×12 k-mesh, 98 bands, k·p interpolation between the k-points, spin-polarised): 4.2 min on 4 vCPUs (Intel Xeon)."]}}